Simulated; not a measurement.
{"formula": "LaCu3Pd4O12", "space_group": "Im-3", "property": "electric field gradients and quadrupole couplings", "method": {"name": "r²SCAN+U (U = 3 eV on Cu)", "program": "dft", "known_error": "In our tests on 74 crystals, none a known magnet or with a U, 83 quadrupole couplings lay typically 10% from the measured ones, but small ones can be far off, and in four salts with nearly degenerate d orbitals Fe's Mössbauer splittings were mostly 1.6 to 3 times too large."}, "notes": ["The gradients are for atoms at rest. Vzz is the tensor's principal value of largest size. A coupling is the size of eQVzz/h, for the isotope's tabulated quadrupole moment Q (Stone, IAEA, INDC(NDS)-0833, 2021).", "The gradients are those of the magnetic state, whose order, uneven filling of the orbitals or slight distortion can give a site a gradient or an asymmetry that the structure's symmetry forbids. Where it makes a site's atoms differ, the largest is given. An NQR line leaves out the hyperfine field of that order, which would split it.", "The remaining notes are on the crystal's structure and ground state.", "r²SCAN+U can choose the wrong magnetic order, or give one to a crystal that really has none."], "caution": "Some of these results are doubtful; see the notes after them.", "structure": {"cell": {"a": 7.539}, "sites": [["La", "2a", 0, 0, 0], ["Cu", "6b", 0, 0.5, 0.5], ["Pd", "8c", 0.25, 0.25, 0.25], ["O", "24g", 0, 0.1701, 0.3063]], "relaxed_in": "r²SCAN+U (U = 3 eV on Cu)", "starting_structure": "a calculated one from the Alexandria database"}, "values": {"sites": {"La": {"Vzz_1e21_V_per_m2": 0.0}, "Cu": {"Vzz_1e21_V_per_m2": -8.05, "asymmetry": 0.3, "Vzz_axis": "along ⟨100⟩", "isotope": "63Cu", "quadrupole_coupling_size_MHz": 42.8, "highest_NQR_line_MHz": 21.7}, "Pd": {"Vzz_1e21_V_per_m2": null}, "O": {"Vzz_1e21_V_per_m2": -13.9, "asymmetry": 0.83, "isotope": "17O", "quadrupole_coupling_size_MHz": 8.62, "highest_NQR_line_MHz": 2.34}}}, "ground_state": {"method": "r²SCAN+U", "program": "dft", "energy_above_hull_meV_per_atom": 0, "magnetic_order": "ferromagnetic", "kind_of_order_is_decided_in_this_method": false}, "notes_on_the_results": {"notes": ["In 10²¹ V/m², Vzz comes out as −4.06 (asymmetry 0.00) at Pd. That isn't given as a value, since it's what is left of large parts that cancel, on which our codes have disagreed.", "By Löwdin's projections, Cu's d orbitals hold 9.28 electrons, and dxy + dx²−y² − (dxz + dyz)/2 − dz² is −0.61, with z along the axis of Vzz. These counts move charge from anions to cations, so they compare only between sites with like neighbours, and to about 0.03 electron. A positive imbalance makes Vzz more positive, but uneven p orbitals, which aren't counted, often outweigh it.", "At O, a coarser mesh of k-points may change the gradient by up to a quarter, or by 0.04 × 10²¹ V/m² where it is small.", "Where the asymmetry is near 1, Vzz's sign and axis say little.", "The remaining notes are on the crystal's structure and ground state.", "The magnetic order is undecided, since the lowest states are too close to rank with confidence.", "The electrons with a U may settle in several states, and this is the lowest that a search found in this cell.", "The crystal comes out as a metal with its U, which suits insulators: a U favours moments, and an order of charges or orbitals that would open a gap can be missed."]}, "run_times": {"this_property": ["r²SCAN+U single point with electric field gradients, 2 runs (20 atoms, spin-polarised): 15 s (8×8×8 k-mesh) and 35 s (864 k-points) on 16 vCPUs.", "r²SCAN+U single point (20 atoms, 8×8×8 k-mesh, spin-polarised): 40 s on 16 vCPUs (Intel Xeon).", "Together these used 24 vCPU-minutes."]}}